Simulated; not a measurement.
{"material": "amorphous Y₄₃Zr₄₃Hf₁₄ oxide", "nominal_atomic_percent": {"Hf": 5.03, "O": 64.09, "Y": 15.44, "Zr": 15.44}, "how_its_cells_were_made": "The learned potential PET-MAD-S 1.6 cooled 6 melts of about 103 atoms (starting temperature 3700 to 4500 K) at 81 to 300 K/ps, with its pressure corrected to DFT's, to 45% of their starting temperature, and then to 300 K in a few ps. VASP, in r²SCAN+rVV10 without spin, then relaxed each glass's atoms and volume at 0 K. Springs kept the hot anions from pairing. So fast a quench leaves more disorder than a real glass has, and the composition may really crystallise or unmix.", "cell": "Number 3 of 6. One cell's values scatter about the glass's.", "atoms_in_the_cell": {"Hf": 5, "O": 66, "Y": 16, "Zr": 16}, "structure": {"method": "A learned potential's quench, last relaxed in r²SCAN+rVV10 by our DFT code.", "cubic_cell_side_angstrom": 10.943, "positions_angstrom": {"Hf": [[9.03, 8.91, 5.88], [9.4, 4.3, 1.28], [9.58, 1.78, 4.09], [10.78, 1.24, 10.81], [6.81, 10.52, 4.2]], "O": [[7.23, 5.22, 5.66], [1.65, 10.86, 6.77], [1.38, 2.75, 6.89], [5.16, 3.09, 7.15], [8.84, 3.42, 3.11], [1.63, 5.81, 9.98], [8.6, 7.33, 6.98], [2.07, 3.52, 2.9], [9.11, 10.25, 7.51], [3.73, 8.74, 1.93], [9.89, 4.88, 10.27], [10.46, 2.44, 9.01], [1.38, 2.64, 0.22], [5.53, 8.12, 8.36], [10.69, 7.95, 5.18], [0.66, 5.45, 5.01], [7.29, 10.06, 9.45], [6.92, 4.45, 10.08], [5.39, 5.5, 8.01], [4.25, 5.0, 10.38], [6.2, 7.19, 0.18], [3.23, 2.81, 9.04], [8.21, 0.68, 3.01], [6.29, 3.54, 1.96], [0.09, 5.53, 7.71], [2.31, 7.81, 4.8], [5.01, 7.0, 5.53], [9.63, 7.84, 1.87], [5.92, 3.64, 4.64], [5.38, 2.21, 10.51], [3.48, 4.98, 4.62], [5.08, 10.83, 7.14], [9.46, 2.82, 5.83], [2.49, 0.04, 3.47], [1.65, 0.01, 0.62], [10.16, 10.79, 5.0], [6.04, 6.3, 2.97], [8.94, 7.61, 9.7], [6.52, 9.72, 2.09], [9.01, 6.12, 3.9], [4.04, 5.17, 1.97], [8.94, 2.48, 0.31], [9.35, 10.65, 0.27], [8.27, 9.04, 3.97], [7.55, 1.91, 8.31], [0.02, 5.16, 2.01], [0.03, 10.92, 9.18], [7.46, 0.93, 5.63], [1.81, 6.92, 2.02], [3.05, 8.22, 7.33], [4.86, 0.0, 0.56], [0.62, 2.04, 4.32], [0.47, 8.0, 7.86], [6.96, 9.38, 6.14], [3.35, 2.37, 5.09], [0.43, 8.49, 10.44], [3.18, 8.43, 10.25], [2.78, 5.42, 7.22], [7.92, 5.51, 1.5], [3.33, 0.16, 9.12], [10.6, 1.22, 2.06], [4.91, 9.66, 4.43], [3.54, 1.67, 1.78], [0.67, 9.11, 2.76], [5.65, 1.06, 3.21], [8.32, 4.6, 7.82]], "Y": [[2.08, 4.89, 1.09], [7.28, 2.99, 6.34], [6.79, 1.42, 1.28], [3.4, 1.45, 7.09], [3.84, 6.96, 3.43], [1.31, 9.79, 4.83], [10.75, 1.11, 7.08], [7.49, 7.72, 2.15], [1.84, 9.58, 8.74], [1.28, 3.9, 8.73], [5.36, 9.12, 10.49], [4.38, 3.18, 3.22], [9.46, 5.49, 6.06], [3.68, 6.65, 8.94], [9.67, 10.03, 2.37], [7.25, 6.57, 8.6]], "Zr": [[7.34, 4.85, 3.61], [4.95, 5.03, 6.01], [4.88, 8.77, 6.46], [1.5, 6.85, 6.42], [8.63, 3.39, 9.33], [9.35, 9.57, 9.53], [10.88, 6.95, 3.19], [3.45, 1.38, 10.63], [10.8, 6.71, 9.42], [5.79, 5.27, 0.86], [1.79, 3.65, 5.03], [5.17, 3.65, 9.12], [7.02, 10.94, 7.6], [1.86, 8.74, 1.02], [1.6, 1.58, 2.48], [4.29, 10.61, 2.55]]}}, "density": {"method": "The volume that VASP's r²SCAN+rVV10 gave after the learned potential's quench.", "known_error": "It was 4% from the measured density (root mean square) in 45 oxide glasses and dense films.", "g_per_cm3": 6.12}, "thermal_conductivity": {"method": "Calculated by the harmonic theory of Allen and Feldman, in r²SCAN+rVV10 without spin, by our plane-wave PAW DFT code. That relaxed the cell's atoms again at its volume, to 0.003 eV/Å, and found its force constants by perturbation theory, at 500 eV and Γ. They were interpolated to 4×4×4 wavevectors, with the long-ranged forces of the Born charges. A mode's diffusivity sums its couplings to the others by the heat flux, and we gave that sum's delta function a Gaussian's standard deviation of 1.1 meV, which is four spacings of the lower half of the modes. The modes have Bose–Einstein statistics, and the structure is frozen at every temperature. Anharmonicity, the long free paths of sound waves, any electrons' heat and a film's interfaces are left out.", "known_error": "It usually reads low, and it failed its check on films. For about 55 bulk oxide glasses at room temperature, it gave a median 0.8 of the measured value, and 0.65 to 1.1 for eight in ten. About a quarter of those were measured as diffusivities, which we multiplied by our own heat capacities. For 19 oxide and nitride films the median was 0.8 too, but that range was 0.5 to 1.6, and it predicted the changes between one laboratory's films no better than assuming none. In–Zn and In–Ga–Zn oxides read 0.45 to 0.75, and no oxide of Hf or Zr could be checked. Other temperatures are nearly unchecked, and the cold values can be much lower still, as Si₃N₄'s was at 100 K.", "at_300_k_w_per_m_k": 0.987, "along_x_y_and_z_at_300_k_w_per_m_k": [0.962, 0.984, 1.01], "by_temperature_w_per_m_k": {"100 K": 0.486, "150 K": 0.687, "200 K": 0.827, "250 K": 0.922, "300 K": 0.987, "400 K": 1.06, "500 K": 1.11, "600 K": 1.13}}, "dielectric_response": {"method": "Perturbation theory in r²SCAN+rVV10 by our DFT code, on a shifted 2×2×2 mesh, with the ions' part from the harmonic modes at Γ. One soft mode can dominate that part in a cell.", "known_error": "These weren't themselves checked against measurements. In 356 oxide cells both constants were a median 2% above those of a method in VASP, whose static constant erred by about 25% against measured oxides. That one was 1.6 to 1.8 times too high for five of nine films with much La or Zr, and only 0.4 to 0.6 of the four highest measured constants, those of Nb₂O₅, SrTa₂O₆, LaLuO₃ and a bismuth borate.", "electronic_dielectric_constant": 4.43, "static_dielectric_constant": 26.1, "mean_born_charges_e": {"Hf": 4.87, "O": -2.53, "Y": 3.92, "Zr": 4.99}}, "notes_on_the_results": {"remarks": ["2 of the 6 melts showed Bragg peaks at first, and ended amorphous only when cooled again, faster."]}, "run_times": ["r²SCAN+rVV10 relaxation, perturbation theory with a field and Allen–Feldman sums in our DFT code (103 atoms): 685 s on 16 vCPUs (AMD EPYC)."]}